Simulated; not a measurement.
{"formula": "BaZnV2O7", "space_group": "P2_1/c", "property": "electronic permittivity and Born charges", "method": {"name": "HSE06 perturbation theory, with the ions held, on the structure from r²SCAN", "program": "dft", "known_error": "In our tests of HSE06 on 19 crystals without moments, the electronic permittivity was typically 2% from the measured one, and at worst 35% too low."}, "notes": ["The indices and the reflectance, at normal incidence, hold well below the gap and above the vibrations, and the polarisability is by Clausius and Mossotti's relation. A single permittivity is a mean over directions, and the single index and the reflectance follow from the mean electronic permittivity. The principal indices are listed lowest first, and the birefringence is their spread.", "Tensors have x along a and y in the plane of a and b, and a Born tensor is that of the atom at its site's listed position, with a row for each direction of the field. An element's sites are numbered in the structure's order.", "The structure's stability wasn't tested in HSE06.", "The remaining notes are on the crystal's structure and ground state.", "In our tests on thirteen oxides of pentavalent V, the gap in r²SCAN was from 13% narrower than the measured one to 30% wider, and more often wider."], "caution": "The crystal's structure or ground state is in some doubt; see the notes after the results.", "structure": {"cell": {"a": 5.561, "b": 15.182, "c": 8.762, "beta": 122.33}, "sites": [["Ba", "4e", 0.069, 0.2161, 0.353], ["Zn", "4e", 0.0728, 0.5494, 0.867], ["V", "4e", 0.4161, 0.0631, 0.2134], ["V", "4e", 0.4165, 0.6323, 0.6668], ["O", "4e", 0.2185, 0.1421, 0.7099], ["O", "4e", 0.2222, 0.5534, 0.1311], ["O", "4e", 0.2397, 0.053, 0.3216], ["O", "4e", 0.2694, 0.7156, 0.5234], ["O", "4e", 0.2976, 0.6369, 0.808], ["O", "4e", 0.312, 0.5268, 0.5581], ["O", "4e", 0.3495, 0.1616, 0.1201]], "relaxed_in": "r²SCAN", "starting_structure": "a calculated one from the Materials Project"}, "values": {"electronic_permittivity": 3.54, "refractive_index": 1.88, "principal_refractive_indices": [1.808, 1.905, 1.926], "birefringence": 0.118, "reflectance_below_the_gap": 0.093, "electronic_polarisability_Å3_per_formula_unit": 17.1, "electronic_permittivity_tensor": [[3.7, 0, 0.05], [0, 3.63, 0], [0.05, 0, 3.28]], "born_charges_e": [{"site": "Ba", "mean": 2.98, "tensor": [[2.72, -0.24, -0.05], [-0.19, 3.42, 0.63], [0.02, 0.25, 2.8]]}, {"site": "Zn", "mean": 2.54, "tensor": [[3.18, -0.19, 0.16], [-0.04, 2.05, -0.07], [-0.16, -0.09, 2.41]]}, {"site": "V1", "mean": 3.7, "tensor": [[3.88, -0.03, 0.1], [-0.01, 4.02, 0.38], [0.36, -0.48, 3.2]]}, {"site": "V2", "mean": 3.67, "tensor": [[3.96, 0.08, 0.16], [0, 4.01, 0.29], [0.12, -0.76, 3.03]]}, {"site": "O1", "mean": -2.0, "tensor": [[-3.12, -0.05, -1.16], [0.06, -1.32, 0.18], [-0.79, 0, -1.57]]}, {"site": "O2", "mean": -2.03, "tensor": [[-2.58, -0.27, -1.28], [-0.11, -1.08, 0.01], [-0.98, -0.11, -2.43]]}, {"site": "O3", "mean": -1.78, "tensor": [[-2.89, -0.19, 1.01], [-0.12, -1.27, -0.03], [0.67, 0, -1.17]]}, {"site": "O4", "mean": -1.78, "tensor": [[-1.04, 0.24, -0.11], [0.3, -2.13, 1.0], [-0.16, 1.17, -2.17]]}, {"site": "O5", "mean": -1.77, "tensor": [[-2.61, -0.06, 1.08], [-0.01, -1.26, -0.08], [0.82, 0.02, -1.45]]}, {"site": "O6", "mean": -1.8, "tensor": [[-0.66, -0.22, 0.02], [-0.2, -3.61, 0.27], [0.05, 0.41, -1.14]]}, {"site": "O7", "mean": -1.73, "tensor": [[-0.83, -0.04, 0.06], [-0.02, -2.85, 0.96], [0.05, 1.29, -1.51]]}]}, "ground_state": {"method": "r²SCAN", "program": "dft", "energy_above_hull_meV_per_atom": 0, "magnetic_order": "none"}, "notes_on_the_results": {"notes": ["The remaining notes are on the crystal's structure and ground state.", "Learned potentials relaxed some other structures of this formula and put them higher, and DFT didn't calculate them, so one may still be lower."]}, "run_times": {"this_property": ["HSE06 single point (44 atoms, 6 k-points): 50 s on 16 vCPUs (Intel Xeon).", "HSE06 DFPT permittivity and Born charges with their ground state (44 atoms, 6 k-points, further k-points of its own for the field's response): 2.0 min on 32 vCPUs (AMD EPYC).", "Together these used 77 vCPU-minutes."]}}